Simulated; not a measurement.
{"formula": "YZrTaN3", "space_group": "P2_1/m", "property": "plasma frequency and Fermi velocity", "method": {"name": "r²SCAN", "program": "The DFT code and BoltzTraP2 26.3.1", "known_error": "In our tests on 28 metals, its plasma frequencies missed the measured ones by 13% in the median and were mostly too high, most of all in the magnets Fe and FeSn, at 1.7 and 2.6 times the measured."}, "notes": ["BoltzTraP2 interpolated the bands from 391 irreducible k-points. The sums over the Fermi surface are at 300 K, without spin–orbit coupling. The plasma frequency is Drude's, unscreened. All electrons are taken to have one mean free path λ, which isn't calculated. Correlations that make electrons heavier are left out."], "values": {"plasma_frequency_eV": 2.78, "rms_fermi_velocity_1e5_m_per_s": 3.79, "resistivity_times_mean_free_path_1e-16_ohm_m2": 24.9, "lowest_plasma_frequency_eV": 2.09, "highest_plasma_frequency_eV": 3.48, "resistivity_times_mean_free_path_along_best_axis_1e-16_ohm_m2": 16.4, "resistivity_times_mean_free_path_along_worst_axis_1e-16_ohm_m2": 41.7}, "structure": {"cell": {"a": 5.625, "b": 3.234, "c": 8.376, "beta": 103.08}, "sites": [["Y", "2e", 0.1497, 0.25, 0.1894], ["Zr", "2e", 0.7325, 0.25, 0.4505], ["Ta", "2e", 0.3748, 0.25, 0.8648], ["N", "2e", 0.0589, 0.25, 0.6642], ["N", "2e", 0.5416, 0.25, 0.6577], ["N", "2e", 0.7575, 0.25, 0.008]], "relaxed_in": "r²SCAN", "starting_structure": "a calculated one from the Alexandria database"}, "ground_state": {"method": "r²SCAN", "program": "dft", "energy_above_hull_meV_per_atom": 49, "magnetic_order": "none"}, "notes_on_the_results": {"notes": ["The plasma frequency is 3.48 eV along b, 2.59 at 8° from [10−1] and 2.09 at 15° from [101], with a root mean square of 2.78. On their own k-mesh, these sums have 0.25 states per eV and atom at the Fermi level.", "The resistivity times λ is 16.4 × 10⁻¹⁶ Ω m² along b, 28.4 at 11° from [10−1] and 41.7 at 11° from [101], with a harmonic mean of 24.9."]}, "run_times": {"this_property": ["r²SCAN single point with band energies, 3 runs (12 atoms, 288 k-points): from 10 s (bands at 144 k-points) to 15 s (bands at 320 k-points) on 16 vCPUs (AMD EPYC), summing to 37 s.", "BoltzTraP2, band interpolation and Boltzmann transport, 2 runs (12 atoms, 3 bands): 3 s (144 irreducible k-points) and 3 s (391 irreducible k-points) on 4 vCPUs (AMD EPYC).", "Together these used 10 vCPU-minutes."]}}